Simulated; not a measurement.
{"formula": "MoNiP2", "space_group": "P6_3/mmc", "property": "Raman spectrum", "method": {"name": "harmonic modes at Γ, from force constants by perturbation theory in r²SCAN", "program": "The DFT code, with our own scripts for the modes and their symmetries", "known_error": "In our tests on 8 metals, half of 23 measured Raman lines were met within 2.1%, but three were 13 to 15% off."}, "notes": ["Only a few kinds of bond are examined in naming a mode's motion, so it may also stretch others.", "The lines' areas aren't calculated.", "The k-points can move a metal's low modes far: in our tests a denser mesh raised one by half in one metal, and made a large imaginary one real in another."], "caution": "Some of these results are doubtful; see the notes after them.", "structure": {"cell": {"a": 3.331, "c": 11.133}, "sites": [["Mo", "2b", 0, 0, 0.25], ["Ni", "2a", 0, 0, 0], ["P", "4f", "1/3", "2/3", 0.112]], "relaxed_in": "r²SCAN", "starting_structure": "a calculated one from the Materials Project"}, "values": {"lines_allowed_by_symmetry": 4, "strongest_line_cm-1": null, "strongest_line_percent_of_area": null, "strongest_line_efficiency_1e-9_per_cm_per_sr": null, "total_efficiency_1e-9_per_cm_per_sr": null, "lines": [{"frequency_cm-1": 120, "symmetry": "E2g", "kinetic_energy_and_motion": "Mo 77%, P 23%"}, {"frequency_cm-1": 311, "symmetry": "E1g", "kinetic_energy_and_motion": "P 100%; stretches Ni–P"}, {"frequency_cm-1": 367, "symmetry": "A1g", "kinetic_energy_and_motion": "P 100%"}, {"frequency_cm-1": 384, "symmetry": "E2g", "kinetic_energy_and_motion": "P 77%, Mo 23%"}], "optical_modes_by_where_symmetry_allows_them": {"Raman": "A1g + E1g + 2E2g", "infrared": "2A2u + 2E1u", "neither Raman nor infrared": "2B1g + 2B2u + 2E2u"}}, "ground_state": {"method": "r²SCAN", "program": "dft", "energy_above_hull_meV_per_atom": 0, "magnetic_order": "none"}, "notes_on_the_results": {"notes": ["In r²SCAN the crystal has no gap, so any laser would be in resonance.", "A separate calculation of its harmonic spectrum, by frozen waves, found no imaginary mode at its own wavevectors."]}, "run_times": {"this_property": ["r²SCAN DFPT Γ-point phonons with their ground state (8 atoms, 1,125 k-points): 4.7 min on 16 vCPUs (AMD EPYC)."]}}